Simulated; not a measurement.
{"formula": "SnH5C2PO3", "space_group": "Cc", "property": "Seebeck coefficient against doping and temperature", "of": {"carriers": "electrons"}, "method": {"name": "Boltzmann equation at a constant relaxation time, on r²SCAN's bands with spin–orbit coupling and without rVV10", "program": "The DFT code and BoltzTraP2 26.3.1", "known_error": "In our only tests with gaps over 1 eV in r²SCAN, on three oxides and TiCoSb, whose gaps reach 2.2 eV, it fell short of all 14 measured coefficients, typically by a third. Our checks add no k-points between the lines that a note describes, so a value can occasionally be off by several times what they show, above all where many bands cross near an edge, as in a supercell."}, "notes": ["Each mass is that of one parabolic band with as many electrons and the same conductivity or Seebeck coefficient.", "While one sign of carrier conducts, the coefficient depends on how the relaxation time changes with energy, and not on its length. The second set of values has scattering in proportion to the density of states, which in doped crystals missed measurements by more, nearly always falling short, and sometimes had the wrong sign.", "The highest power factor is sought among the dopings of 10¹⁷ to 10²¹ per cm³ that give the coefficient the carriers' own sign, and leave the Fermi level within 0.5 eV of the gap.", "Doping only moves the Fermi level in the static crystal's bands, which is crude at 10²¹ per cm³. Phonon drag and polarons are left out, and whether the crystal can be so doped or so heated isn't calculated.", "The remaining notes are on the crystal's structure and ground state.", "The gap in r²SCAN+rVV10 is typically 20 to 30% too narrow, by our tests."], "caution": "Some of these results are doubtful; see the notes after them.", "structure": {"cell": {"a": 4.597, "b": 18.291, "c": 6.396, "beta": 99.19}, "sites": [["Sn", "4a", 0, 0.0707, 0], ["H", "4a", 0.0702, 0.2632, 0.188], ["H", "4a", 0.1562, 0.3739, 0.8399], ["H", "4a", 0.2418, 0.2433, 0.9662], ["H", "4a", 0.3222, 0.1696, 0.366], ["H", "4a", 0.411, 0.3044, 0.1615], ["C", "4a", 0.0313, 0.3497, 0.9548], ["C", "4a", 0.1988, 0.2866, 0.0749], ["P", "4a", 0.4401, 0.0774, 0.621], ["O", "4a", 0.2245, 0.4647, 0.2136], ["O", "4a", 0.231, 0.0273, 0.4747], ["O", "4a", 0.3017, 0.1122, 0.7995]], "relaxed_in": "r²SCAN+rVV10", "starting_structure": "a measured one from the Crystallography Open Database"}, "values": {"net_doping_per_cm3": [1e+18, 1e+19, 1e+20, 1e+21], "seebeck_coefficient_microvolt_per_K": {"300 K": [-573, -375, -178, -28], "600 K": [-632, -434, -236, -57], "900 K": [-666, -468, -270, -81]}, "seebeck_coefficient_with_scattering_by_density_of_states_microvolt_per_K": {"300 K": [-566, -368, -172, -17], "600 K": [-622, -423, -224, -37], "900 K": [-650, -452, -252, -53]}, "seebeck_coefficient_by_axis_microvolt_per_K": {"best conducting": {"300 K": [-572, -374, -176, -30], "600 K": [-630, -432, -234, -59], "900 K": [-663, -465, -267, -84]}, "second": {"300 K": [-575, -377, -180, -27], "600 K": [-636, -437, -239, -56], "900 K": [-670, -472, -273, -77]}, "third": {"300 K": [-554, -356, -162, -13], "600 K": [-613, -415, -217, -42], "900 K": [-656, -458, -261, -111]}}, "conductivity_over_relaxation_time_1e18_per_ohm_m_s": {"300 K": [0.02, 0.2, 2.0, 16], "600 K": [0.019, 0.19, 1.9, 15], "900 K": [0.017, 0.17, 1.7, 14]}, "conductivity_over_relaxation_time_by_axis_1e18_per_ohm_m_s": {"best conducting": {"300 K": [0.032, 0.32, 3.2, 25], "600 K": [0.03, 0.3, 3.0, 24], "900 K": [0.027, 0.27, 2.7, 22]}, "second": {"300 K": [0.027, 0.27, 2.7, 23], "600 K": [0.026, 0.26, 2.6, 22], "900 K": [0.025, 0.25, 2.4, 20]}, "third": {"300 K": [0.00066, 0.0065, 0.06, 0.34], "600 K": [0.00053, 0.0053, 0.05, 0.31], "900 K": [0.00045, 0.0045, 0.043, 0.31]}}, "fermi_level_above_the_conduction_band_bottom_eV": {"300 K": [-0.12, -0.06, 0.01, 0.22], "600 K": [-0.28, -0.16, -0.03, 0.21], "900 K": [-0.45, -0.27, -0.08, 0.2]}, "conductivity_mass_in_electron_masses": {"300 K": [1.4, 1.4, 1.4, 1.7], "600 K": [1.5, 1.5, 1.5, 1.8], "900 K": [1.6, 1.6, 1.6, 2.0]}, "seebeck_mass_in_electron_masses": {"300 K": [1.9, 1.8, 1.7, 0.95], "600 K": [1.5, 1.5, 1.4, 0.97], "900 K": [1.3, 1.3, 1.2, 0.94]}, "highest_power_factor_over_relaxation_time_1e10_W_per_m_K2_s": {"300 K": 6.3, "600 K": 12, "900 K": 15}, "doping_at_that_power_factor_per_cm3": {"300 K": 1e+20, "600 K": 2e+20, "900 K": 3e+20}, "seebeck_coefficient_at_that_power_factor_microvolt_per_K": {"300 K": -168, "600 K": -174, "900 K": -178}, "gap_of_these_bands_eV": 4.36}, "ground_state": {"method": "r²SCAN+rVV10", "program": "dft", "energy_above_hull_meV_per_atom": 17, "magnetic_order": "none"}, "notes_on_the_results": {"notes": ["The bands have a gap of 4.36 eV, against a gap of 4.39 eV without spin–orbit coupling.", "Within 0.3 eV of their bottom, the conduction bands have minima at the zone-boundary point k = (0.5, 0.5, 0) (one valley). Here k is in the reciprocal axes of the conventional cell. Valleys with a barrier of under 15 meV between them count as one. Where two bands cross, the interpolation can make the crossing look like a valley.", "The sums count the calculated bands' states within 1.2 eV of the band edges, with BoltzTraP2's limit on the Fermi function's argument (fd._FD_XMAX) set to 60. For the second set, our script finds the mean squared velocity at each energy in bins of 0.005 meV, on up to eight randomly shifted k-meshes.", "BoltzTraP2 interpolated the bands from 643 k-points that symmetry leaves distinct, and misses further points near the edges by about 1 meV. The crystal's lattice planes lie up to 9.1 Å apart, so each k-point near a band edge was put on a line of 12 across the zone, at right angles to those planes. As a check, the sums were repeated with lines of half as many, and with a Fourier series that is smoother from one line to the next, each time with other random shifts. That changes the given tables of Seebeck coefficients and conductivities by 1% or less, with a coefficient's size taken as at least 86 μV/K and at most 500.", "The values without an axis are for grains of all orientations side by side. In so low a symmetry the axes are the conductivity's principal ones, which are found anew at each doping and temperature. It can conduct under 5% as well along the third as it does at best, so the coefficient there is of little use."]}, "run_times": {"this_property": ["r²SCAN single point (24 atoms, 40 k-points): 16 s on 4 vCPUs (AMD EPYC).", "r²SCAN single point (24 atoms, 162 k-points): 14 s on 16 vCPUs (AMD EPYC).", "r²SCAN single point with band energies, 2 runs (24 atoms, 40 k-points): 13 s (bands at 43 k-points) and 16 s (bands at 104 k-points) on 16 vCPUs (AMD EPYC).", "r²SCAN single point with band energies (24 atoms, 40 k-points, bands at 15 k-points): 17 s on 4 vCPUs (AMD EPYC).", "r²SCAN+SOC single point with band energies, 3 runs (24 atoms, 40 k-points): from 38 s (bands at 56 k-points) to 85 s (bands at 211 k-points) on 16 vCPUs (AMD EPYC), summing to 2.8 min.", "r²SCAN+SOC single point with band energies, 2 runs (24 atoms, 40 k-points): 1.9 min (bands at 182 k-points) and 4.6 min (bands at 183 k-points) on 16 vCPUs (Intel Xeon).", "BoltzTraP2, band interpolation and Boltzmann transport, 3 runs (24 atoms, 12 bands): from 14 s to 19 s (both of those: 643 irreducible k-points) on 4 vCPUs (AMD EPYC), summing to 51 s.", "BoltzTraP2, band interpolation and search for valleys (24 atoms, 12 bands, 284 irreducible k-points): 3 s on 4 vCPUs (Intel Xeon).", "Together these used 2.7 vCPU-hours."]}}